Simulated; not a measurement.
{"property": "capture of carriers at a defect's level", "host": "wurtzite GaN", "formula": "GaN", "space_group": "P6_3mc", "defect": "Ca on a site of Ga next to Sc on a site of Ga", "symbol": "Ca_Ga–Sc_Ga", "level": "(0/-1)", "series": ["Capture at the levels of Ca_Ga–Sc_Ga in wurtzite GaN", "Capture at the (0/-1) level of Ca_Ga in wurtzite GaN, alone and with a neighbouring defect", "Capture at the (0/-1) level of Sc_Ga in wurtzite GaN, alone and with a neighbouring defect"], "method": "Every value is calculated by DFT, and not measured, in our plane-wave PAW DFT code. Each is under its method's name: the screened hybrid HSE06; DD-r²SCAN, which is r²SCAN with a share of 1/ε∞ = 0.184 of unscreened exact exchange; the middle-range hybrid HISS; or plain r²SCAN, whose gap is too narrow. The cell has 156 sites, on r²SCAN's lattice, with one mean-value k-point and smooth cutoffs centred on 480 eV (HSE06 and HISS) and 510 eV (DD-r²SCAN and r²SCAN). Each charge's start came from a search of many sites, shapes and spins in r²SCAN and HSE06, on an earlier build. HSE06 relaxed those starts. To find two states that a downhill path joins, one charge's structure is then given the other charge and relaxed. Each method relaxed both states at those spins, and followed each along the line through the minima, with closed shells kept unpolarised. Lower electronic states were searched for at both minima's structures, and not at the other points. The points take a looser SCF tolerance than the default, which moved a test's energy by under 0.2 meV. Where the carrier leaves its orbital on the defect, the difference of the two curves is extended as a straight line. Levels have Kumagai and Oba's correction (Phys. Rev. B 89, 195205), and count from that method's own band edges. The ions beyond the cell are added, as a second vibration that a point charge displaces, to the relaxation energies, Huang–Rhys factors, light, barriers and cross-sections. Cross-sections follow Alkauskas, Yan and Van de Walle (Phys. Rev. B 90, 075202), on each method's anharmonic curves. All take HSE06's electron–phonon coupling with the bands within 26 meV of the edge, uncorrected for the cell's charge, and a point charge's Sommerfeld factor at HSE06's harmonic mean mass. That analysis is by our own code. There is no spin–orbit coupling, dispersion term, vibrational entropy or narrowing of the gap by vibrations.", "lab_check": {"result": "This kind missed most of the marks that were set before it was compared with measurements. Only its levels passed. The figures are HSE06's, mostly for Si, Ge and GaN, and no gate oxide or silicon nitride was checked.", "levels": "Passed in HSE06 and DD-r²SCAN, and missed in the other two. 55 of 57 were found, and missed by 0.13 eV on average (10% of the gap), and by up to 0.67. DD-r²SCAN's missed by 0.13, HISS's by 0.18 and r²SCAN's by 0.28. Differences within a host missed by 0.14 eV, which is 90% of their mean size, though those over 0.2 eV had the right sign in 93% of pairs. The only three in oxides (Ga₂O₃ and ZnO) were all about 0.4 eV too shallow (34 to 71% of their depth). HSE06's gaps of GaN and AlN are 8% too narrow, and the other hybrids' 5 to 16% too wide. Oxides' gaps may be further off.", "relaxation_energies": "Missed. 20 were too large by 0.17 eV on average (53% of the measured mean), as an offset and not a factor, and the other hybrids' were larger still. In GaN about 0.07 eV of that comes from how the measured ones are defined. Changes within a host were good to 28%, and those over 0.1 eV had the right sign in 96% of pairs. Ten phonon energies were 37% too low, largely as they leave out the ions beyond the cell.", "light": "Missed. All 16 energies were too low, by 0.45 eV on average (17%; DD-r²SCAN's missed by 12% and HISS's by 11%) and by up to 1.3 in ZnO, though changes over 0.2 eV within a host all had the right sign. Ten widths in GaN were within 11% on average, but their order was unreliable.", "cross_sections": "Missed badly. 30 of 44 got a value. The 16 that release under three times their relaxation energy were off by a median factor of 10, and by up to 10⁵. The other 14 were off by a median factor of about 6,000, and by up to 10¹⁰ or more, nearly all too low, as were all 7 at attractive centres.", "barriers": "Missed. The cross-sections' own had a value for only 11, which missed by 0.02 eV on average, or as much as their size. Of the 16 classical barriers on the curves, 8 were under 0.1 eV, and the rest were 0.12 to 2.3 eV. So a high barrier or a small cross-section here doesn't show that the real capture is slow."}, "known_error": "A random sample, of 69 levels of 25 defects, was repeated in HSE06 in a cell about twice as large, at one k-point. In gaps over 2 eV the levels moved by 0.3% of the gap on average, the relaxation energies by 1.5% of their mean and the barriers by 5% of theirs. In narrower gaps those were 1.3%, 7% and 27%, the last mostly in a few cases. Cross-sections typically moved under twofold, but at worst by over 10⁵ (in Ge). By the later, fuller set of those repeats, about one in nine distances between the minima, and one in seven Huang–Rhys factors, moved by 10% or more. Searching 26 crossings in all coordinates changed their barriers by about 20% of their mean, and lowered 5 by over 0.1 eV. In a small cell, VASP's HSE06 repeated 172 sums of the two relaxation energies to 0.3% of their mean in the wider gaps, and to 0.5% in the narrower. In one more it ended in another electronic state, and was 55% higher. A barrier that rests on an extended curve is rough. Searching 61 defects again, with three times the random moves, found a lower state at 7 of their 183 stable charges (4%).", "definitions": "Q is the mass-weighted distance along the straight line from the higher charge's minimum (x = 0) to the lower's (x = 1). A charge's relaxation energy is its energy at the other's structure above its own minimum. Its phonon energy is from the cell's curvature along Q about that minimum, and its Huang–Rhys factor counts the phonons in its relaxation. A barrier on the curves is the least classical energy at which the two states meet, with the carrier at its band's edge. Tunnelling or a crossing off the line can make a real activation energy far lower, and a repulsive centre's field adds to it. Marcus's is (released − λ)²/4λ, for the mean relaxation energy λ, where the two are within twofold. A capture is inverted if it releases more than the final charge's relaxation energy. Light's energies are vertical ones, between the level and that band's edge. They're given where they lie in the gap and both charges keep the carrier on the defect, and don't show that it glows. A width is at half height, for a Gaussian. It takes one vibration along the line for all those in the cell, and so is narrower than they would give wherever soft and stiff ones both take part. A cross-section is for direct capture by many phonons alone, into one final structure, and is the coefficient over √(3kT/m), with the density-of-states mass. It leaves out capture through excited or hydrogen-like states, other vibrations, Auger capture and light, so a real one can be far larger. The carrier is taken to be in its band, though many oxides trap holes by themselves. A host's atom between the sites, with an empty site beside it, has sometimes just swung aside by about 1 Å, with its bonds whole. A small v is a vacancy.", "notes_with_values_in_HSE06_unless_they_name_another_method": ["Some of these results are doubtful; see the notes after them."], "band_gap_eV": {"HSE06": 3.21, "DD-r²SCAN": 3.69, "HISS": 4.06, "r²SCAN": 2.36}, "level_above_valence_band_eV": {"HSE06": 0.5, "DD-r²SCAN": 0.79, "HISS": 0.86, "r²SCAN": 0.17}, "distance_between_the_minima_u½Å": {"HSE06": 1.92, "DD-r²SCAN": 1.96, "HISS": 2.01, "r²SCAN": 1.06}, "longest_move_of_an_atom_Å": {"HSE06": 0.14, "DD-r²SCAN": 0.13, "HISS": 0.12, "r²SCAN": 0.08}, "part_of_each_relaxation_energy_from_ions_beyond_the_cell_eV": 0.14, "states": [{"charge": 0, "net_spin_μB": 1, "structure_in_HSE06": "One Ca lies on a 4-fold site of Ga, with 4 N at 2.19 to 2.25 Å. One Sc lies on a 4-fold site of Ga, with 4 N at 2.00 to 2.07 Å. Those two atoms are 3.34 Å apart.", "relaxation_is_a_rough_one_from_an_extended_curve_in": "HSE06, DD-r²SCAN and r²SCAN", "relaxation_energy_eV": {"HSE06": 0.49, "DD-r²SCAN": 0.57, "HISS": 0.69, "r²SCAN": 0.21}, "phonon_energy_meV": {"HSE06": 30, "DD-r²SCAN": 32, "HISS": 34, "r²SCAN": 20}, "Huang_Rhys_factor": {"HSE06": 13.0, "DD-r²SCAN": 15.0, "HISS": 18.0, "r²SCAN": 4.8}}, {"charge": -1, "net_spin_μB": 0, "structure_in_HSE06": "One Ca lies on a 4-fold site of Ga, with 4 N at 2.21 to 2.25 Å. One Sc lies on a 4-fold site of Ga, with 4 N at 1.99 to 2.07 Å. Those two atoms are 3.29 Å apart.", "relaxation_energy_eV": {"HSE06": 0.63, "DD-r²SCAN": 0.68, "HISS": 0.76, "r²SCAN": 0.26}, "phonon_energy_meV": {"HSE06": 34, "DD-r²SCAN": 35, "HISS": 37, "r²SCAN": 30}, "Huang_Rhys_factor": {"HSE06": 16.0, "DD-r²SCAN": 17.0, "HISS": 18.0, "r²SCAN": 5.6}}], "electron_capture": {"reaction": "Ca_Ga–Sc_Ga(0) + e⁻ → Ca_Ga–Sc_Ga(-1)", "centre": "neutral", "energy_released_eV": {"HSE06": 2.71, "DD-r²SCAN": 2.9, "HISS": 3.19, "r²SCAN": 2.2}, "barrier_rests_on_an_extended_curve_in": "r²SCAN", "barrier_on_the_curves_eV": {"r²SCAN": "2.0 to over 2.5, by where the extension begins"}, "Marcus's_barrier_eV": {"HSE06": 2.06, "DD-r²SCAN": 2.08, "HISS": 2.1, "r²SCAN": "over 2.5"}, "emitted_light_eV": {"HSE06": 2.08, "DD-r²SCAN": 2.22, "HISS": 2.44, "r²SCAN": 1.94}, "its_width_at_0_K_eV": {"HSE06": 0.41, "DD-r²SCAN": 0.42, "HISS": 0.44, "r²SCAN": 0.32}, "absorbed_light_that_frees_the_carrier_eV": {"HISS": 3.89}, "doubts_on_the_cross_section": "In HSE06 the capture releases over three times its relaxation energy, where one vibration gives far too little, and other routes usually take over. The coupling along the line is very weak, as it is where symmetry forbids it, so other vibrations, or a band just past the edge, may carry the capture.", "direct_multiphonon_cross_section_at_300_K_cm²": {"HSE06": "under 1e-24", "DD-r²SCAN": "under 1e-24", "HISS": "under 1e-24"}, "in_HSE06": {"coupling_eV_per_u½Å": 0.001, "coupling_taken_at": "Ca_Ga–Sc_Ga(0)", "Sommerfeld_factor_at_300_K": 1.0}}, "hole_capture": {"reaction": "Ca_Ga–Sc_Ga(-1) + h⁺ → Ca_Ga–Sc_Ga(0)", "centre": "attractive", "energy_released_eV": {"HSE06": 0.5, "DD-r²SCAN": 0.79, "HISS": 0.86, "r²SCAN": 0.17}, "barrier_rests_on_an_extended_curve_in": "HSE06, DD-r²SCAN, HISS and r²SCAN", "barrier_on_the_curves_eV": {"HSE06": 0.0, "DD-r²SCAN": 0.02, "HISS": 0.01, "r²SCAN": 0.0}, "Marcus's_barrier_eV": {"HSE06": 0.0, "DD-r²SCAN": 0.01, "HISS": 0.01, "r²SCAN": 0.01}, "emitted_light_eV": {"HISS": 0.17}, "absorbed_light_that_frees_the_carrier_eV": {"HSE06": 1.14, "DD-r²SCAN": 1.47, "HISS": 1.62, "r²SCAN": 0.43}, "doubts_on_the_cross_section": "A value over 3.2e-14 cm² passes what s-wave scattering allows at 300 K, so it only shows that the capture is very fast.", "direct_multiphonon_cross_section_at_300_K_cm²": {"HSE06": 3.9e-13, "DD-r²SCAN": 2.1e-13, "HISS": 2.7e-13, "r²SCAN": 1.5e-13}, "its_range_among_the_hybrids_in_decades": 0.3, "in_HSE06": {"coupling_eV_per_u½Å": 0.047, "coupling_taken_at": "Ca_Ga–Sc_Ga(0)", "Sommerfeld_factor_at_300_K": 12.0, "coefficient_at_300_K_cm³_per_s": 3.9e-06, "cross_section_cm²": {"150 K": 8.5e-13, "450 K": 2.3e-13}, "its_activation_energy_near_300_K_eV": -0.03}}, "agreement_between_methods": {"the_level_lies": {"in the gap's lower half": "HSE06, DD-r²SCAN, HISS and r²SCAN"}, "the_lower_barrier_on_the_curves_is": {"the hole's": "HSE06, DD-r²SCAN and HISS"}, "the_electron's_capture_is": {"inverted": "HSE06, DD-r²SCAN, HISS and r²SCAN"}, "the_hole's_capture_is": {"inverted": "HSE06, DD-r²SCAN and HISS", "not inverted": "r²SCAN"}, "range_of_λ_among_the_hybrids_as_percent_of_its_mean": 26}, "atoms_in_HSE06": {"orbital_that_takes_the_carrier": "By Löwdin's projections at x = 0.5 and one k-point, which can make like atoms differ, it has 60% on N7 (mostly p), 6% on N9 (mostly p) and 6% on N10 (mostly p), and 5% on the half of the atoms that is furthest from the defect.", "bonds_and_near_distances_that_change_most_Å_from_0_to_-1": ["Ga1–N7 1.985 → 1.893", "N7–Ga2 1.959 → 1.884", "Ga3–N7 1.956 → 1.883", "N8–Ca1 2.996 → 3.068", "N7–Ca1 2.251 → 2.210", "N8–Ga1 1.942 → 1.980"], "columns": "atom | place at x = 0, in Å from the defect's middle | move to x = 1, in Å | moments at x = 0 and 1, in μB | Bader charges likewise", "nearest_atoms": ["Ca1 | -0.85 0.45 -1.36 | 0.07 0.04 0.06 | 0.06 0.00 | 1.46 1.45", "Sc1 | 0.85 -0.45 1.36 | 0.01 -0.01 0.02 | 0.00 0.00 | 1.94 1.93", "N1 | -0.84 0.51 0.88 | 0.02 0.00 0.06 | 0.00 0.00 | -1.78 -1.78", "N2 | 2.55 0.54 0.71 | 0.00 0.00 0.00 | 0.00 0.00 | -1.74 -1.75", "N3 | 0.84 -2.41 0.71 | 0.00 0.00 0.00 | 0.00 0.00 | -1.74 -1.75", "N4 | 0.85 -0.45 3.44 | 0.00 0.00 0.02 | 0.00 0.00 | -1.74 -1.74", "N5 | -0.75 2.57 -1.92 | 0.00 0.04 -0.02 | 0.01 0.00 | -1.74 -1.74", "N6 | 1.05 -0.56 -1.88 | 0.03 -0.02 -0.02 | 0.01 0.00 | -1.75 -1.75", "N8 | -0.75 0.47 -4.36 | 0.00 0.00 -0.02 | 0.01 0.00 | -1.69 -1.70", "Ga1 | -2.40 -0.47 -3.93 | 0.00 0.00 0.11 | 0.02 0.00 | 1.67 1.68", "Ga2 | -4.07 0.51 -1.18 | 0.07 -0.06 -0.05 | 0.02 0.00 | 1.67 1.68", "Ga3 | -2.38 -2.40 -1.18 | -0.01 0.09 -0.04 | 0.02 0.00 | 1.67 1.68", "N9 | -5.58 -0.46 -1.86 | -0.02 0.01 0.01 | 0.06 0.00 | -1.66 -1.69", "N10 | -3.98 -3.24 -1.86 | 0.00 -0.02 0.01 | 0.05 0.00 | -1.67 -1.69"]}, "curves_in_HSE06": {"columns": "x | Q in u½Å | the cell's energy in eV above its own minimum, of Ca_Ga–Sc_Ga(0) | of Ca_Ga–Sc_Ga(-1). Brackets mark a point that the curve leaves out, as one charge's electrons are changing their state there or before it, and a dash one that wasn't obtained.", "points": ["-2.54 | -4.86 | 2.586 | 5.327", "-1.84 | -3.53 | 1.391 | 3.587", "-1.20 | -2.30 | 0.598 | 2.231", "-0.60 | -1.14 | 0.148 | 1.212", "0.00 | 0.00 | 0.000 | 0.489", "0.25 | 0.48 | 0.025 | 0.278", "0.50 | 0.96 | 0.095 | 0.125", "0.75 | 1.44 | 0.200 | 0.032", "1.00 | 1.92 | (0.308) | 0.000", "1.53 | 2.93 | (0.496) | 0.145", "2.07 | 3.97 | – | 0.606", "2.62 | 5.02 | – | 1.404", "3.19 | 6.12 | – | 2.602"]}, "host_crystal": {"primitive_cell_Å": ["3.1839 0.0000 0.0000", "-1.5920 2.7574 0.0000", "0.0000 0.0000 5.1846"], "supercell_matrix": [[3, -1, 1], [-2, -3, 2], [1, -2, -2]], "nearest_image_Å": 12.6, "means_over_directions_in_r²SCAN": {"optical_permittivity": 5.43, "static_permittivity": 9.95, "mean_longitudinal_optical_phonon_meV": 91}, "masses_of_one_band_and_valley_in_HSE06": {"electron": {"density_of_states": 0.2, "harmonic_mean": 0.2}, "hole": {"density_of_states": 1.4, "harmonic_mean": 0.51}}}, "notes_on_the_results": {"notes_with_values_in_HSE06_unless_they_name_another_method": ["This Ca_Ga–Sc_Ga(-1) lies 0.02 eV above the lowest that was found at that charge. The level between the two charges' lowest states is at 0.48 eV from the valence band's edge."]}, "run_times": ["HSE06 relaxation and search for lower electronic states in our DFT code, 3 runs (156 atoms): 21 to 24 s each on one H100.", "HSE06 in our DFT code: both charges' relaxations, the points of both curves, and the searches for lower electronic states (156 atoms): 194 s on one H100.", "HSE06 relaxation of the perfect supercell, and band edges in the primitive cell, in our DFT code (156 atoms): 19 s on one H200.", "HSE06 electron–phonon couplings with the band edges in our DFT code (156 atoms): 124 s on one H100.", "DD-r²SCAN in our DFT code: both charges' relaxations, the points of both curves, and the searches for lower electronic states (156 atoms): 224 s on one H100.", "DD-r²SCAN relaxation of the perfect supercell, and band edges in the primitive cell, in our DFT code (156 atoms): 17 s on one H200.", "HISS in our DFT code: both charges' relaxations, the points of both curves, and the searches for lower electronic states (156 atoms): 218 s on one H100.", "HISS relaxation of the perfect supercell, and band edges in the primitive cell, in our DFT code (156 atoms): 28 s on one H200.", "r²SCAN in our DFT code: both charges' relaxations, the points of both curves, and the searches for lower electronic states (156 atoms): 874 s on 32 vCPUs (AMD EPYC 9755).", "r²SCAN relaxation of the perfect supercell, and band edges in the primitive cell, in our DFT code (156 atoms): 12 s on one H200."]}